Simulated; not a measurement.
{"formula": "Cs2Se2", "space_group": "Pbam", "property": "Bader charges", "method": {"name": "r²SCAN+rVV10, with Bader's analysis of the density", "program": "our DFT code", "known_error": "In our tests on over 100 crystals, our DFT code's and VASP's mean charges of an element differed by 0.01 e in the median, and by about 0.3 e at most, in perchlorates, where our DFT code's match a calculation with all the electrons."}, "notes": ["A Bader charge is not an oxidation state: in a salt it's usually smaller, and in an alloy it also counts how the atoms share the space.", "Our own script averages the atoms' charges, and gives any maximum of the density on a bond between two like atoms of a non-metal or metalloid to those atoms.", "The remaining notes are on the crystal's structure and ground state.", "The gap in r²SCAN+rVV10 is typically 20 to 30% too narrow, by our tests."], "caution": "The crystal's structure or ground state is in some doubt; see the notes after the results.", "structure": {"cell": {"a": 5.838, "b": 10.995, "c": 4.616}, "sites": [["Cs", "4g", 0.1679, 0.1401, 0], ["Se", "4h", 0.1262, 0.4131, 0.5]], "relaxed_in": "r²SCAN+rVV10", "starting_structure": "a calculated one from the Alexandria database"}, "values": {"mean_charges_e": {"Cs": 0.76, "Se": -0.76}, "mean_basin_volumes_Å3": {"Cs": 35.6, "Se": 38.5}}, "ground_state": {"method": "r²SCAN+rVV10", "program": "our DFT code", "energy_above_hull_meV_per_atom": 0, "magnetic_order": "none"}, "notes_on_the_results": {"notes": ["The remaining notes are on the crystal's structure and ground state.", "Only estimates put some other structures of this formula higher, so one may still be lower. They rest partly on stored DFT results in our DFT code's r²SCAN, shifted by a fit to the scale of our DFT code's r²SCAN+rVV10, and partly on a structure that a learned potential relaxed, and DFT didn't."]}, "run_times": {"this_property": ["Our DFT code, r²SCAN+rVV10 single point with Bader charges (8 atoms, 140 k-points): 24 s on 4 vCPUs (Intel Xeon)."]}}